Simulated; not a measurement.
{"formula": "GeS", "space_group": "P4/m", "property": "Bader charges", "method": {"name": "r²SCAN+rVV10, with Bader's analysis of the density", "program": "our DFT code", "known_error": "In our tests on over 100 crystals, our DFT code's and VASP's mean charges of an element differed by 0.01 e in the median, and by about 0.3 e at most, in perchlorates, where our DFT code's match a calculation with all the electrons."}, "notes": ["Sites are numbered by element in the order of the structure's list, and are given only where an element's atoms differ by 0.05 e or more.", "A Bader charge is not an oxidation state: in a salt it's usually smaller, and in an alloy it also counts how the atoms share the space.", "Our own script averages the atoms' charges, and gives any maximum of the density on a bond between two like atoms of a non-metal or metalloid to those atoms.", "The remaining notes are on the crystal's structure and ground state.", "The gap in r²SCAN+rVV10 is typically 20 to 30% too narrow, by our tests."], "values": {"mean_charges_e": {"Ge": 0.84, "S": -0.84}, "charges_of_unlike_sites_e": {"Ge1": 0.81, "Ge2": 0.87}, "mean_basin_volumes_Å3": {"Ge": 21.2, "S": 27.3}}, "structure": {"cell": {"a": 10.759, "c": 3.466}, "sites": [["Ge", "4j", 0.0785, 0.1887, 0], ["Ge", "4k", 0.2095, 0.5946, 0.5], ["S", "4j", 0.2827, 0.2963, 0], ["S", "4k", 0.0051, 0.3184, 0.5]], "relaxed_in": "r²SCAN+rVV10", "starting_structure": "a calculated one from the Alexandria database"}, "ground_state": {"method": "r²SCAN+rVV10", "program": "our DFT code", "energy_above_hull_meV_per_atom": 105, "magnetic_order": "none"}, "notes_on_the_results": {"notes": ["The basins leave out 3% of the cell, where the density is under 0.001 electrons per bohr³.", "The remaining notes are on the crystal's structure and ground state.", "Another structure of this formula, a measured one (COD 2107064) in space group Pnma, whose strongest bonds, judged by their lengths, form layers, lies 85 meV per atom below the crystal."]}, "run_times": {"this_property": ["Our DFT code, r²SCAN+rVV10 single point with Bader charges (16 atoms, 108 k-points): 14 s on 16 vCPUs (AMD EPYC)."]}}